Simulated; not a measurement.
{"formula": "C15H10O2", "space_group": "P-1", "property": "spin–orbit splittings at the band edges", "method": {"name": "r²SCAN with spin–orbit coupling", "program": "dft", "known_error": "In our tests on 11 semiconductors with no atom heavier than tellurium, r²SCAN's split-off energies were typically 5% under the measured ones (in Carrier and Wei, arXiv:cond-mat/0403409), while its gaps are usually too narrow, and its spin splittings have had only one test against measurement (Sakano et al., arXiv:1205.3005)."}, "notes": ["The bands, and so the gap, were made self-consistent with spin–orbit coupling, with no atom moved.", "The crystal has an inversion, which with time reversal keeps every level twofold, so no band's spins are split.", "Coordinates of k are in the reciprocal axes of the conventional cell.", "The remaining notes are on the crystal's structure and ground state.", "In a crystal of molecules, the gap in r²SCAN+rVV10 was typically 35 to 45% narrower than by G₀W₀ in our tests."], "values": {"r²SCAN_gap_without_the_coupling_eV": 2.16, "r²SCAN_gap_with_the_coupling_eV": 2.16, "valence_top_at": "zone-boundary point k = (0, 0.5, 0)", "conduction_bottom_at": "near k = (−0.04, 0.25, 0.37)", "valence_spin_splitting_meV": 0, "valence_spin_splitting_coefficient_α_eV_Å": 0, "conduction_spin_splitting_meV": 0, "conduction_spin_splitting_coefficient_α_eV_Å": 0}, "structure": {"cell": {"a": 6.866, "b": 8.41, "c": 9.042, "alpha": 93.36, "beta": 92.9, "gamma": 98.24}, "sites": [["C", "2i", 0.0326, 0.4077, 0.169], ["C", "2i", 0.0254, 0.7213, 0.9335], ["C", "2i", 0.1046, 0.4977, 0.7815], ["C", "2i", 0.2224, 0.7593, 0.9899], ["C", "2i", 0.2534, 0.041, 0.7187], ["C", "2i", 0.2634, 0.8063, 0.5247], ["C", "2i", 0.2666, 0.8918, 0.1011], ["C", "2i", 0.3007, 0.5349, 0.835], ["C", "2i", 0.3417, 0.9155, 0.641], ["C", "2i", 0.34, 0.176, 0.3605], ["C", "2i", 0.3602, 0.6638, 0.9377], ["C", "2i", 0.3866, 0.7042, 0.4671], ["C", "2i", 0.4179, 0.2865, 0.4761], ["C", "2i", 0.4324, 0.9463, 0.1855], ["C", "2i", 0.4643, 0.075, 0.3012], ["H", "2i", 0.0829, 0.2082, 0.0243], ["H", "2i", 0.059, 0.3931, 0.7053], ["H", "2i", 0.1145, 0.806, 0.4785], ["H", "2i", 0.1865, 0.4363, 0.2075], ["H", "2i", 0.1438, 0.9544, 0.1267], ["H", "2i", 0.1869, 0.1661, 0.3211], ["H", "2i", 0.3328, 0.6184, 0.375], ["H", "2i", 0.3245, 0.3661, 0.5255], ["H", "2i", 0.4078, 0.4606, 0.7976], ["H", "2i", 0.513, 0.6909, 0.9783], ["O", "2i", 0.0928, 0.0826, 0.7052], ["O", "2i", 0.3951, 0.1205, 0.8234]], "relaxed_in": "r²SCAN+rVV10", "starting_structure": "a measured one from the Crystallography Open Database"}, "ground_state": {"method": "r²SCAN+rVV10", "program": "dft", "energy_above_hull_meV_per_atom": 204, "magnetic_order": "none"}, "notes_on_the_results": {"notes": ["Without the coupling, neither edge is a threefold level that lies clear of the other bands, so no split-off energy is given.", "The remaining notes are on the crystal's structure and ground state.", "Its volume ends 8% smaller than in the measured structure from which it began. The calculation leaves out thermal and zero-point expansion."]}, "run_times": {"this_property": ["r²SCAN single point, 2 runs (54 atoms): 4 s (24 k-points) and 26 s (80 k-points) on 16 vCPUs.", "r²SCAN single point with band energies, 3 runs (54 atoms, 24 k-points): from 19 s (bands at 30 k-points) to 26 s (bands at 84 k-points) on 16 vCPUs (Intel Xeon), summing to 70 s.", "r²SCAN+SOC single point with band energies (54 atoms, 24 k-points, with a search for the band edges over many further k-points): 40 s on 16 vCPUs (Intel Xeon).", "Together these used 37 vCPU-minutes."]}}